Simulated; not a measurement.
{"formula": "Rb2KYF6", "space_group": "P2_1/c", "property": "orbital make-up of the electronic states", "method": {"name": "r²SCAN, with Löwdin's projections of the states", "program": "our DFT code", "known_error": "In our tests on 61 crystals, our DFT code and VASP agreed within 0.05 eV on a centre and 1 point on a share nine times in ten, but another choice of orbitals often changes a share by 10 to 60% of itself, and typically moves a centre by 0.1 eV, or by 0.3 for an early metal's d and 0.7 for a metal's p."}, "notes": ["Our DFT code projects the states on free atoms' orbitals, made orthogonal by Löwdin's method, and our own script averages over energy, so counts and shares are approximate.", "A shell's centre is the mean energy of the middle 80% of its filled states, over all its element's atoms, and its marks are the means around their 10% and 90% points. Its count includes its share of the bonds, so a formally empty shell has one too.", "What a shell has below the lowest energy that is counted, as in the 2s bands of N, O and F, is left out, so its count can be short.", "Energies are from the valence-band top, and states are counted down to −12 eV, or −17 for Rb 4p and K 3p. A shell may have gaps between its marks, so its centre is a mean and needn't be a level. Weight in a distant band can pull a mark far out, and the centre too.", "The shares of the highest filled and the lowest empty state are means over any states that are degenerate with them. Those within 0.3 eV can differ, since a flatter band nearby can outweigh that state.", "The d shell of Y is wide enough to take in part of the neighbours' states, so its weight in the filled states can be too high.", "These states are calculated without spin–orbit coupling, which would split Rb 4p.", "The remaining notes are on the crystal's structure and ground state.", "The gap of a halide in r²SCAN is typically 25 to 35% too narrow, by our tests."], "caution": "Some of these results are doubtful; see the notes after them.", "structure": {"cell": {"a": 6.472, "b": 6.643, "c": 11.202, "beta": 124.93}, "sites": [["Rb", "4e", 0.2349, 0.0454, 0.7482], ["K", "2a", 0, 0, 0], ["Y", "2d", 0.5, 0, 0.5], ["F", "4e", 0.1891, 0.1864, 0.4582], ["F", "4e", 0.2633, 0.7349, 0.4456], ["F", "4e", 0.3643, 0.0376, 0.2735]], "relaxed_in": "r²SCAN", "starting_structure": "a calculated one from the Materials Project"}, "values": {"filled_shells": {"Rb 4p": {"electrons_per_atom": 6.0, "centre_eV": -6.74, "lower_mark_eV": -6.8, "upper_mark_eV": -6.7}, "K 3p": {"electrons_per_atom": 6.0, "centre_eV": -8.92, "lower_mark_eV": -8.9, "upper_mark_eV": -8.9}, "Y 4d": {"electrons_per_atom": 1.0, "centre_eV": -1.13, "lower_mark_eV": -2.0, "upper_mark_eV": -0.9}, "F 2p": {"electrons_per_atom": 5.7, "centre_eV": -0.54, "lower_mark_eV": -1.3, "upper_mark_eV": -0.1}}, "shares_within_0.3_eV_of_the_valence_band_top_percent": {"F 2p": 98, "the rest": 2}, "shares_within_0.3_eV_of_the_conduction_band_bottom_percent": {"F 2p": 1, "the rest": 99}, "shares_of_the_highest_filled_state_percent": {"F 2p": 98, "the rest": 2}, "shares_of_the_lowest_empty_state_percent": {"the rest": 100}}, "ground_state": {"method": "r²SCAN", "program": "our DFT code", "energy_above_hull_meV_per_atom": 5, "magnetic_order": "none"}, "notes_on_the_results": {"notes": ["The highest energy at which Rb 4p holds most of the states is −6.65 eV, and the next band begins 5.15 eV above that. The highest energy at which K 3p holds most of the states is −8.85 eV, and the next band begins 1.95 eV above that.", "The rest of the states lies in shells that aren't named, such as most elements' outer s, or in no orbital, as between the atoms. At the conduction-band bottom it is so large that the named shells are a poor description. Most metals' empty p shells aren't projected on, so their neighbours' counts and shares take in part of that weight."]}, "run_times": {"this_property": ["Our DFT code, r²SCAN single point with density of states (20 atoms, 48 k-points, 486-point k-mesh for the density of states): 43 s on 16 vCPUs (AMD EPYC)."]}}